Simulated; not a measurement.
{"formula": "Ba2Se3", "space_group": "Cmc2_1", "property": "effective masses", "method": {"name": "r²SCAN+rVV10 without spin–orbit coupling or phonons, as the bare bands' conductivity masses, averaged over each edge's carriers at 300 K", "program": "The DFT code and BoltzTraP2 26.3.1", "known_error": "In our tests against HSE06 with spin–orbit coupling, r²SCAN's mean masses were 8% off for the electrons of 12 semiconductors and 13% off for the holes of nine, which were mostly too light."}, "notes": ["A carrier's mass is the harmonic mean over directions.", "The distance to the next band is the least at one k-point, among the states within 0.1 eV of the edge.", "Values are capped at 50 mₑ. A heavier mass is only rough, and the interpolation's noise can make it far too light.", "Coordinates of k are in the reciprocal axes of the conventional cell.", "The remaining notes are on the crystal's structure and ground state.", "The gap in r²SCAN+rVV10 is typically 20 to 30% too narrow, by our tests."], "caution": "The crystal's structure or ground state is in some doubt; see the notes after the results.", "values": {"electron_mass_mₑ": 0.43, "electron_masses_by_direction_mₑ": {"along b": 0.15, "along c": 3.8, "along a": "over 50"}, "electron_density_of_states_mass_mₑ": 3.5, "effective_density_of_conduction_states_at_300_K_per_cm3": 1.6e+20, "conduction_bottom_at": "zone-boundary point k = (0.5, 0.5, 0)", "distance_to_the_next_conduction_band_eV": 0.08, "hole_mass_mₑ": 0.49, "hole_masses_by_direction_mₑ": {"along b": 0.17, "along c": 3.9, "along a": 12}, "hole_density_of_states_mass_mₑ": 2.5, "effective_density_of_valence_states_at_300_K_per_cm3": 9.7e+19, "valence_top_at": "zone-boundary point k = (0.5, 0.5, 0)", "distance_to_the_next_valence_band_eV": 0.08}, "structure": {"cell": {"a": 8.543, "b": 9.035, "c": 8.46}, "sites": [["Ba", "8b", 0.2421, 0.1344, 0], ["Se", "4a", 0, 0.098, 0.3135], ["Se", "4a", 0, 0.2827, 0.7545], ["Se", "4a", 0, 0.4439, 0.227]], "relaxed_in": "r²SCAN+rVV10", "starting_structure": "a calculated one from the Alexandria database"}, "ground_state": {"method": "r²SCAN+rVV10", "program": "dft", "energy_above_hull_meV_per_atom": 85, "magnetic_order": "none"}, "notes_on_the_results": {"notes": ["Electrons, whose edge lies at the zone-boundary point k = (0.5, 0.5, 0): 0.15 mₑ along b, 3.76 along c and 120 along a, with a harmonic mean of 0.43. Their density-of-states mass, with all bands and valleys, is 3.48 mₑ. At the edge's own wavevector, the next band lies 0.28 eV higher. Among the states within 0.1 eV of the edge, that vertical distance falls to about 0.08 eV.", "The remaining notes are on the crystal's structure and ground state.", "Another structure of this formula, one from Alexandria in space group P-1, lies 15 meV per atom below the crystal."]}, "run_times": {"this_property": ["r²SCAN+rVV10 single point with band energies (10 atoms, 32 k-points, bands at 36 k-points): 19 s on 4 vCPUs (AMD EPYC).", "r²SCAN+rVV10 single point with band energies, 5 runs (10 atoms, 32 k-points): from 19 s (bands at 270 k-points) to 38 s (bands at 190 k-points) on 16 vCPUs (AMD EPYC), summing to 2.5 min.", "BoltzTraP2, band interpolation and Boltzmann transport (10 atoms, 4 bands, 731 irreducible k-points): 14 s on 4 vCPUs (AMD EPYC).", "Together these used 43 vCPU-minutes."]}}